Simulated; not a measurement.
{"formula": "AuAsS", "space_group": "Pca2_1", "property": "point defect", "of": {"defect": "Br on S's site"}, "method": {"name": "r²SCAN+rVV10 supercell at one k-point, searched from several starting structures in PBEsol, corrected for its size, and set against HSE06's band edges", "program": "VASP 6.6.1, with our DFT code for the band edges and the permittivity, and pydefect 0.10.1 for the correction", "known_error": "Twenty donors' levels were 0.15 eV from measured ones on average, but the seven deeper than 0.1 eV were 0.4 off and the worst 1.4; formation energies were 0.5 eV off for Schottky and Frenkel pairs, nearly all in halides, and a like calculation of neutral oxygen vacancies was 0.8 eV off."}, "notes": ["Charges from +1 to −1 were calculated, in a supercell of 48 atoms whose images lie 11.3 Å apart. There, at one mean-value k-point, away from Γ, VASP relaxed eleven defect structures with PBEsol, and then, with r²SCAN+rVV10, the best at each charge that the defect held. A relaxation stops, often at its first step in the second functional, once it is predicted to gain under 4 meV more in the first or 8 meV in the second, and that gain is counted. One that runs out of steps may have up to 50 meV left. The size correction (after Kumagai and Oba) uses a static permittivity of 9 to 21 by axis.", "Br₂ is taken as no richer than at 1000 K and 1 bar, and all else is at 0 K."], "caution": "Some of these results are doubtful; see the notes after them.", "structure": {"cell": {"a": 7.948, "b": 5.825, "c": 5.666}, "sites": [["Au", "4a", 0.0016, 0.2494, 0], ["As", "4a", 0.0988, 0.1393, 0.4011], ["S", "4a", 0.0871, 0.6406, 0.1033]], "relaxed_in": "r²SCAN+rVV10", "starting_structure": "a calculated one from the Alexandria database"}, "values": {"host_band_gap_eV": 0.84, "stable_charges": [1, 0, -1], "transition_levels": [{"charges": "+1/0", "above_valence_band_eV": 0.56, "below_conduction_band_eV": 0.28}, {"charges": "0/-1", "above_valence_band_eV": 0.63, "below_conduction_band_eV": 0.21}], "formation_energy_with_fermi_level_at_valence_band_top_eV": {"+1": 1.35, "0": 1.91, "-1": 2.54}, "formation_energy_with_fermi_level_in_mid_gap_eV": 1.77, "growth_for_these_energies": {"favours_the_defect": "most", "chemical_potentials_from_elements_at_0_K_eV": {"Br": -1.08, "S": -0.29}, "in_equilibrium_with": ["the phases into which the crystal would decompose, in its place", "elemental Au", "Br₂ gas at 1000 K and 1 bar", "solid As₄S₄ from the Materials Project", "solid Au₂As₃ (structure by analogy)"]}, "unpaired_electrons": {"+1": 0, "0": 1, "-1": 0}, "capture_of_a_carrier": {"charge_before": 0, "captures": "hole", "zero_phonon_line_eV": 0.56, "relaxation_energy_eV": 0.39, "mean_phonon_energy_meV": 12, "huang_rhys_factor": 33.7, "classical_barrier_to_nonradiative_capture_eV": 0.02, "emission_peak_if_radiative_eV": null, "emission_width_at_300_K_eV": null}}, "ground_state": {"method": "r²SCAN+rVV10", "program": "our DFT code", "energy_above_hull_meV_per_atom": 5, "magnetic_order": "none"}, "notes_on_the_results": {"notes": ["Aligned by the mean electrostatic potential, HSE06's valence-band top lies 0.20 eV below r²SCAN+rVV10's, and its conduction-band bottom 0.14 eV above r²SCAN+rVV10's, whose gap is 0.51 eV with the supercell's settings. These values leave out spin–orbit coupling, which hardly changes the ground state's gap. Unless it is said below, a deep level stays put while those edges move, so its depth changes by that edge's shift.", "At a charge of +1, it has 1 As at 2.49 Å and 2 Au at 2.63 to 2.68 Å, where S had 1 As at 2.27 Å and 2 Au at 2.44 Å. At a charge of 0, with one unpaired electron and 56% of the atoms' spin on one As, it has 2 Au at 2.60 Å and 1 As at 3.05 Å, where S had 1 As at 2.27 Å and 2 Au at 2.44 Å, and lies 0.3 Å off the site. At a charge of −1, it has 1 As at 2.44 Å and 1 Au at 2.64 Å, where S had 1 As at 2.27 Å and 2 Au at 2.44 Å (of which 1 Au is now 3.39 Å away), and lies 0.6 Å off the site, and 2 Au atoms have moved 0.7 to 0.8 Å off their sites.", "These energies put the crystal 5 meV per atom above its competing phases of other formulas, which is within the functional's error, so it is taken as level with them, which narrows the chemical potentials' range or fixes them.", "At a charge of 0 the defect can capture a hole from the valence-band top, which frees 0.56 eV. The atoms then move, by 5.6 amu^½ Å in mass-weighted distance, and give 0.39 eV to phonons, so the emission peaks at 0.17 eV. By the forces that set off that motion, the phonons' mean energy is 12 meV, and so the Huang–Rhys factor is 34. That makes the band 0.16 eV wide at half its height in the cold, and 0.34 eV at 300 K. The two states' parabolas cross 0.02 eV up, which is the classical barrier to capture without light. Any error in HSE06's gap passes into these energies. Stiff modes rule the phonons' mean energy, so the Huang–Rhys factor is a lower bound. By these energies so much of what the capture frees goes to phonons that it would hardly give light, so its peak and width are only for information. In our tests in GaN, this method's emission peaks were 0.15 to 0.9 eV too low.", "The charge 0 is stable by only 0.03 eV, which is within this method's error, so it may not be stable at all. Only the nearest neighbours are listed, so longer bonds may be left out.", "The remaining notes are on the crystal's structure and ground state.", "At its size, the gap in r²SCAN+rVV10 is typically 20 to 40% too narrow, by our tests, and can be under half the real one."]}, "run_times": {"this_property": ["Our DFT code, r²SCAN single point, 2 runs (12 atoms): 13 s (36 k-points) and 23 s (150 k-points) on 4 vCPUs (AMD EPYC).", "Our DFT code, r²SCAN single point with band energies (12 atoms, 96 k-points, bands at 116 k-points): 12 s on 16 vCPUs (AMD EPYC).", "Our DFT code, r²SCAN single point with band energies, 6 runs (12 atoms): from 18 s (96 k-points, bands at 10 k-points) to 25 s (96 k-points, bands at 22 k-points) on 4 vCPUs (AMD EPYC), summing to 2.0 min.", "Our DFT code, HSE06 single point with band energies (12 atoms, 64 k-points, bands at 4 k-points): 2.4 min on 16 vCPUs (AMD EPYC).", "Our DFT code, r²SCAN DFPT Γ-point phonons, permittivity and Born charges with their ground state (12 atoms, 96 k-points, further k-points of its own for the field's response): 2.0 min on 16 vCPUs (AMD EPYC).", "pydefect, finite-size charge corrections, 12 runs: 2 s each on 4 vCPUs (AMD EPYC), summing to 24 s.", "Its runs, timed or not, include those on the perfect crystal, and any on an element, but not those behind its hull of competing phases."]}}